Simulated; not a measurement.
{"material": "amorphous Sn₇₉Zn₁₄In₇ oxide", "family": "amorphous oxide semiconductors", "design": {"base": "Sn", "second": "In", "second_percent": 7, "third": "Zn", "third_percent": 14, "fourth": null, "fourth_percent": 0}, "nominal_atomic_percent": {"In": 2.48, "O": 64.6, "Sn": 27.96, "Zn": 4.96}, "method": "One cell of this glass, which learned potentials quenched from the melt and DFT then relaxed. One cell's values scatter about the glass's. Springs kept the hot anions from pairing. So fast a quench leaves more disorder than a real glass has, and the composition may really crystallise or unmix. VASP then calculated the cells in r²SCAN+rVV10 at one k-point, without spin. A cell counts as relaxed if no force is over 0.15 eV/Å. A learned potential proposes how the ions follow a strain or a field, and directions in which it slides are pinned. That can leave one cell's modulus a fifth too high. The moduli are Voigt's averages, an upper bound. Neighbours are counted within 1.32 times the cation's usual distance to its three nearest anions, and their means are over the cations. The mean bond length averages each kind of bond's median. The formation energy is from the elements' crystals and molecules, whose runs had their own cutoff and k-meshes, with no correction. The electrons' responses are plain r²SCAN's. ε∞ is from our DFT code, by perturbation theory on a 3×3×3 mesh, with the cells as VASP had relaxed them. The ions' part of κ is VASP's, with Born charges from a finite field at one k-point. The spectrum is VASP's, of independent electrons on a 3×3×3 mesh, with the empty bands raised by HSE06's shift. Tauc's line is fitted where α is 30,000 to 200,000 per cm, and no gap is given where it ends well below the cells' lowest transitions. The index is at 633 nm, from our DFT code's ε∞, with that spectrum's dispersion.", "check_against_measurements": {"summary": "Against measurements on dense films and bulk glasses of oxides and oxynitrides, this method's mean error, and its root-mean-square error in a change, were: density 1% low and 5% (45 cases); Young's modulus 18% low and 21% (29 cases); index 1% high and 3% (34 cases); dielectric constant κ 3% low and 37% (76 cases); Tauc gap 13% low and 23% (31 cases, and 1 with no value). Over amorphous materials of all sorts, they were 1% high and 2% for 50 bond lengths, and 1% high and 13% for 53 coordination numbers. No formation energy or thermal conductivity was compared. Those cases had ε∞ from VASP's finite field at one k-point, so the index and κ with our DFT code's ε∞ haven't been compared with measurements.", "properties": {"density": {"bar": "met", "least_change_taken_as_resolved": "12%"}, "Young's modulus": {"bar": "missed, with an error in a change of 21% (23% among films), against a bar of 11% and 64% for predicting no change", "least_change_taken_as_resolved": "26%"}, "refractive index": {"bar": "missed, with an error in a change of 4.1% among films, against a bar of 3.5% and 19% for predicting no change", "least_change_taken_as_resolved": "7%"}, "dielectric constant κ": {"bar": "missed, with an error in a change of 37% (45% among films), against a bar of 15% and 90% for predicting no change", "least_change_taken_as_resolved": "57%"}, "mean bond length": {"bar": "missed, with an error in a change of 2.7% among films, against a bar of 2% and 22% for predicting no change", "least_change_taken_as_resolved": "4%"}, "mean coordination number": {"bar": "missed, with an error in a change of 13% (15% among films), against a bar of 10% and 69% for predicting no change", "least_change_taken_as_resolved": "17%"}}}, "atoms_in_the_cell": {"In": 2, "O": 64, "Sn": 28, "Zn": 5}, "density_g_per_cm3": 6.686, "youngs_modulus_gpa": 129.508, "mean_coordination": 5.771, "mean_bond_length_angstrom": 2.066, "formation_energy_ev_per_atom": -1.73, "static_dielectric_constant": 14.775, "refractive_index": 2.199, "bulk_modulus_gpa": 122.374, "shear_modulus_gpa": 48.922, "electronic_dielectric_constant": 4.505, "hse06_gap_between_levels_at_gamma_ev": 1.97, "failures": [], "structure_from_the_learned_potential": {"cubic_cell_side_angstrom": 10.683, "positions_angstrom": {"In": [[3.068, 6.096, 1.039], [1.691, 4.726, 6.269]], "O": [[9.773, 5.514, 10.276], [5.152, 10.229, 4.061], [10.047, 3.859, 6.515], [3.627, 3.439, 6.32], [2.866, 9.064, 4.524], [9.812, 4.732, 3.878], [6.63, 3.616, 10.592], [3.452, 10.451, 1.808], [0.336, 0.513, 7.191], [4.918, 7.051, 8.856], [5.55, 2.961, 3.855], [8.02, 2.378, 3.231], [1.521, 3.073, 7.735], [9.165, 7.597, 4.076], [8.057, 10.539, 4.342], [2.3, 5.902, 7.875], [3.337, 8.599, 7.15], [6.048, 0.519, 9.831], [8.013, 4.807, 1.452], [8.712, 1.512, 6.602], [4.621, 8.59, 0.489], [0.718, 8.405, 7.679], [9.043, 9.186, 6.708], [10.345, 3.327, 1.713], [1.064, 0.975, 1.982], [2.212, 7.59, 10.364], [0.266, 9.629, 4.512], [3.326, 5.984, 5.281], [3.601, 10.054, 9.271], [8.56, 0.28, 8.994], [2.92, 1.236, 3.81], [1.636, 5.171, 10.392], [7.232, 8.73, 10.129], [10.043, 6.252, 7.748], [5.599, 5.402, 6.477], [2.613, 3.763, 1.886], [6.57, 10.444, 1.97], [4.088, 4.02, 9.415], [1.431, 6.123, 2.568], [7.501, 3.82, 6.02], [10.042, 8.107, 9.944], [6.057, 1.287, 5.803], [1.454, 3.484, 4.664], [1.382, 8.896, 1.921], [3.093, 1.837, 10.461], [5.89, 9.875, 7.498], [8.521, 1.798, 0.674], [8.767, 7.475, 1.503], [8.644, 3.341, 8.693], [6.559, 7.884, 3.299], [8.137, 6.47, 6.129], [3.759, 7.401, 2.655], [3.08, 0.436, 6.546], [5.26, 7.906, 5.83], [5.92, 2.492, 8.034], [0.152, 2.668, 9.885], [6.923, 5.259, 3.661], [5.065, 5.457, 1.095], [0.816, 6.579, 5.295], [1.077, 10.242, 9.693], [7.325, 5.913, 8.978], [9.218, 10.19, 1.619], [5.105, 2.253, 1.446], [10.247, 1.623, 4.292]], "Sn": [[4.455, 9.779, 5.896], [8.654, 6.047, 2.909], [2.022, 10.004, 7.879], [9.063, 3.665, 0.016], [2.12, 3.426, 9.619], [8.422, 4.987, 7.507], [9.784, 1.438, 2.241], [3.146, 1.848, 1.876], [9.682, 0.031, 5.552], [5.52, 3.331, 6.041], [5.064, 8.965, 2.413], [7.026, 0.861, 7.681], [6.458, 6.641, 5.009], [7.701, 10.668, 0.22], [0.962, 4.222, 2.929], [2.542, 9.491, 0.243], [0.847, 6.717, 9.129], [8.392, 6.991, 10.257], [10.305, 2.294, 7.952], [6.14, 4.003, 2.017], [4.032, 6.677, 7.081], [1.766, 10.303, 3.37], [9.958, 7.533, 6.056], [6.491, 1.057, 3.771], [5.15, 2.378, 9.98], [9.024, 3.152, 4.901], [2.33, 7.187, 4.073], [5.318, 8.986, 9.298]], "Zn": [[10.378, 8.637, 1.165], [5.557, 5.355, 9.823], [2.656, 2.059, 5.502], [9.948, 9.598, 8.591], [8.176, 9.052, 3.131]]}}, "structure_relaxed_by_dft": {"cubic_cell_side_angstrom": 10.68, "positions_angstrom": {"In": [[3.073, 6.107, 1.038], [1.689, 4.726, 6.267]], "O": [[9.761, 5.505, 10.263], [5.147, 10.228, 4.057], [10.054, 3.855, 6.509], [3.622, 3.441, 6.323], [2.867, 9.069, 4.523], [9.804, 4.729, 3.877], [6.641, 3.599, 10.592], [3.458, 10.447, 1.798], [0.339, 0.517, 7.179], [4.919, 7.063, 8.849], [5.541, 2.964, 3.85], [8.01, 2.38, 3.23], [1.525, 3.07, 7.737], [9.172, 7.593, 4.081], [8.055, 10.538, 4.338], [2.302, 5.903, 7.875], [3.325, 8.593, 7.14], [6.037, 0.504, 9.844], [8.011, 4.81, 1.453], [8.709, 1.514, 6.594], [4.635, 8.575, 0.489], [0.712, 8.398, 7.671], [9.031, 9.186, 6.707], [10.342, 3.321, 1.712], [1.06, 0.966, 1.969], [2.216, 7.595, 10.354], [0.267, 9.629, 4.511], [3.329, 5.989, 5.27], [3.599, 10.056, 9.267], [8.554, 0.289, 8.992], [2.917, 1.238, 3.808], [1.633, 5.174, 10.395], [7.24, 8.729, 10.122], [10.053, 6.236, 7.739], [5.596, 5.402, 6.483], [2.605, 3.758, 1.873], [6.571, 10.446, 1.968], [4.09, 4.018, 9.42], [1.424, 6.123, 2.564], [7.497, 3.82, 6.022], [10.039, 8.096, 9.941], [6.059, 1.291, 5.796], [1.456, 3.486, 4.655], [1.389, 8.883, 1.929], [3.084, 1.829, 10.455], [5.889, 9.879, 7.495], [8.514, 1.793, 0.678], [8.76, 7.474, 1.508], [8.64, 3.336, 8.688], [6.558, 7.88, 3.303], [8.133, 6.475, 6.137], [3.764, 7.399, 2.66], [3.086, 0.442, 6.555], [5.268, 7.913, 5.837], [5.911, 2.48, 8.036], [0.15, 2.664, 9.885], [6.916, 5.26, 3.666], [5.066, 5.447, 1.099], [0.82, 6.579, 5.293], [1.07, 10.245, 9.686], [7.322, 5.918, 8.97], [9.221, 10.178, 1.617], [5.097, 2.253, 1.445], [10.245, 1.622, 4.289]], "Sn": [[4.454, 9.779, 5.893], [8.648, 6.047, 2.916], [2.016, 9.993, 7.872], [9.054, 3.657, 0.016], [2.121, 3.428, 9.623], [8.424, 4.984, 7.506], [9.781, 1.433, 2.242], [3.143, 1.846, 1.874], [9.677, 0.03, 5.551], [5.513, 3.336, 6.037], [5.067, 8.965, 2.411], [7.028, 0.864, 7.668], [6.459, 6.643, 5.017], [7.703, 10.663, 0.221], [0.96, 4.224, 2.922], [2.536, 9.495, 0.238], [0.847, 6.709, 9.128], [8.386, 6.985, 10.264], [10.306, 2.294, 7.949], [6.144, 3.996, 2.018], [4.028, 6.678, 7.079], [1.765, 10.303, 3.368], [9.96, 7.534, 6.061], [6.486, 1.055, 3.767], [5.15, 2.371, 9.979], [9.017, 3.151, 4.9], [2.326, 7.193, 4.069], [5.322, 8.996, 9.302]], "Zn": [[10.384, 8.621, 1.169], [5.554, 5.364, 9.812], [2.641, 2.055, 5.509], [9.938, 9.594, 8.597], [8.182, 9.045, 3.124]]}}, "run_times": ["r²SCAN response to a field in our DFT code, 4 runs (99 to 101 atoms): 29 to 36 s each on one H100."]}